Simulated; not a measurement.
{"formula": "Ba6PdSb2", "space_group": "P-62m", "property": "orbital make-up of the electronic states", "method": {"name": "r²SCAN+rVV10, with Löwdin's projections of the states", "program": "our DFT code", "known_error": "In our tests on 61 crystals, our DFT code and VASP agreed within 0.05 eV on a centre and 1 point on a share nine times in ten, but another choice of orbitals often changes a share by 10 to 60% of itself, and typically moves a centre by 0.1 eV, or by 0.3 for an early metal's d and 0.7 for a metal's p."}, "notes": ["Our DFT code projects the states on free atoms' orbitals, made orthogonal by Löwdin's method, and our own script averages over energy, so counts and shares are approximate.", "A shell's centre is the mean energy of the middle 80% of its filled states, over all its element's atoms, and its marks are the means around their 10% and 90% points. Its count includes its share of the bonds, so a formally empty shell has one too.", "Energies are from the Fermi level, and states are counted down to −12 eV, or −17 for Ba 5p, Sb 5s and Sb 5p. A shell may have gaps between its marks, so its centre is a mean and needn't be a level. Weight in a distant band can pull a mark far out, and the centre too.", "Densities of states are of both spins, and are converged to about 5%, except beside narrow peaks and in dips. Those at the Fermi level are averaged over about 0.1 eV, so beside a steep edge they take in its tail.", "The rest of the states lies in shells that aren't named, such as most elements' outer s, or in no orbital, as between the atoms. Most metals' empty p shells aren't projected on, so their neighbours' counts and shares take in part of that weight.", "The empty d shell of Ba is projected on for the shares, and not for the counts.", "The d shell of Ba is wide enough to take in part of the neighbours' states, so its weight at the Fermi level can be too high.", "These states are calculated without spin–orbit coupling, which would split Ba 5p and Sb 5p."], "caution": "The crystal's structure or ground state is in some doubt; see the notes after the results.", "structure": {"cell": {"a": 9.108, "c": 4.974}, "sites": [["Ba", "3f", 0.4249, 0, 0], ["Ba", "3g", 0.7546, 0, 0.5], ["Pd", "1a", 0, 0, 0], ["Sb", "2d", "1/3", "2/3", 0.5]], "relaxed_in": "r²SCAN+rVV10", "starting_structure": "a calculated one from the Alexandria database"}, "values": {"filled_shells": {"Ba 5p": {"electrons_per_atom": 6.0, "centre_eV": -14.56, "lower_mark_eV": -15.0, "upper_mark_eV": -14.2}, "Pd 4d": {"electrons_per_atom": 9.7, "centre_eV": -2.68, "lower_mark_eV": -2.9, "upper_mark_eV": -2.5}, "Sb 5s": {"electrons_per_atom": 1.8, "centre_eV": -9.07, "lower_mark_eV": -9.3, "upper_mark_eV": -8.6}, "Sb 5p": {"electrons_per_atom": 4.9, "centre_eV": -2.32, "lower_mark_eV": -3.0, "upper_mark_eV": -1.8}}, "states_at_the_fermi_level_per_eV_per_atom": 0.86, "mean_states_per_eV_per_atom_in_ranges_from_the_fermi_level": {"−1.5 to 0 eV": 0.31, "−0.3 to 0 eV": 0.79, "0 to 0.3 eV": 0.86, "0 to 1.5 eV": 1.18}, "shares_at_the_fermi_level_percent": {"Ba 5d": 75, "Sb 5p": 4, "Pd 4d": 2, "the rest": 19}, "states_at_the_fermi_level_per_eV_per_atom_of_its_element": {"Ba 5d": 0.96, "Pd 4d": 0.16, "Sb 5s": 0.019, "Sb 5p": 0.16}}, "ground_state": {"method": "r²SCAN+rVV10", "program": "our DFT code", "energy_above_hull_meV_per_atom": 79, "magnetic_order": "ferromagnetic", "kind_of_order_is_decided_in_this_method": false}, "notes_on_the_results": {"notes": ["Within 1.5 eV of the Fermi level the density of states, per eV and atom and averaged over about 0.1 eV, is highest (1.77) at +1.00 eV. It stays above half of that from +0.18 to +1.28 eV. Unaveraged, it is under 0.002, as in a gap or a very light band, from about −1.27 to −0.97 eV.", "The remaining notes are on the crystal's structure and ground state.", "The magnetic order is undecided, since the lowest states are too close to rank with confidence. DFT often gives a metal weak moments that the real one lacks, so this one's may not be real."]}, "run_times": {"this_property": ["Our DFT code, r²SCAN+rVV10 single point with density of states, 4 runs (9 atoms, 1,053-point k-mesh for the density of states, spin-polarised): from 58 s (175 k-points) to 2.4 min (539 k-points) on 16 vCPUs (AMD EPYC), summing to 7.4 min.", "Of these, the runs added for the analysis of the shells (methods run: r²SCAN+rVV10) used 54 vCPU-minutes.", "Of these, the runs added for the analysis of the Fermi level (methods run: r²SCAN+rVV10) used 64 vCPU-minutes.", "A calculation may also rest on runs that weren't added for it."]}}